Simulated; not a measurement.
{"formula": "Ca4Al2Si2O11", "space_group": "C2", "property": "point defect", "of": {"defect": "P on Si's site"}, "method": {"name": "HSE06 supercell at one k-point, with the atoms held where r²SCAN left them after a search in PBEsol, and corrected for its size", "program": "VASP 6.6.1, with our DFT code for the band gap and the permittivities, and pydefect 0.10.1 for the correction"}, "notes": ["Charges from +1 to −3 were calculated, in a supercell of 76 atoms whose images lie 10.4 Å apart. There, at one mean-value k-point, away from Γ, VASP relaxed 20 defect structures with PBEsol, and then, with r²SCAN, the best at each charge that the defect held. A relaxation stops, often at its first step in the second functional, once it is predicted to gain under 4 meV more in the first or 8 meV in the second, and that gain is counted. One that runs out of steps may have up to 50 meV left. The size correction (after Kumagai and Oba) uses a static permittivity of 11.6 to 19.1 by axis.", "VASP then ran HSE06 on six of the defect's structures and on the perfect cell, with the atoms held. Those are the states that were stable in r²SCAN or might become so, and the hybrid hasn't tested any other charge. The valence-band top is the perfect cell's highest level, moved by r²SCAN's step from its k-point to the true top, and the gap of 6.6 eV is HSE06's by our DFT code.", "Only the nearest neighbours are listed, so longer bonds may be left out.", "The remaining notes are on the crystal's structure and ground state.", "The gap in r²SCAN is typically 20 to 30% too narrow, by our tests."], "caution": "Some of these results are doubtful; see the notes after them.", "values": {"host_band_gap_eV": 6.57, "stable_charges": [1, -1, -3], "transition_levels": [{"charges": "+1/-1", "above_valence_band_eV": 4.88, "below_conduction_band_eV": 1.69}, {"charges": "-1/-3", "above_valence_band_eV": 5.25, "below_conduction_band_eV": 1.32}]}, "structure": {"cell": {"a": 9.146, "b": 5.206, "c": 9.125, "beta": 109.52}, "sites": [["Ca", "2a", 0, 0, 0], ["Ca", "2b", 0, 0.5685, 0.5], ["Ca", "4c", 0.2382, 0.5061, 0.2215], ["Al", "4c", 0.1277, 0.507, 0.8793], ["Si", "4c", 0.1095, 0.0157, 0.3389], ["O", "2a", 0, 0.5334, 0], ["O", "4c", 0.0163, 0.7931, 0.7535], ["O", "4c", 0.0203, 0.2893, 0.2812], ["O", "4c", 0.1662, 0.9541, 0.5193], ["O", "4c", 0.2249, 0.2251, 0.9906], ["O", "4c", 0.2483, 0.9957, 0.2622]], "relaxed_in": "r²SCAN", "starting_structure": "a calculated one from the Materials Cloud three-dimensional crystals database, as copied in the data set Massive Atomic Diversity"}, "ground_state": {"method": "r²SCAN", "program": "our DFT code", "energy_above_hull_meV_per_atom": 34, "magnetic_order": "none"}, "notes_on_the_results": {"notes": ["As the Fermi level rises through the gap, the defect's charge goes from +1 to −1, then −3. (+1/−1) lies 4.88 eV above the valence-band top and 1.69 eV below the conduction-band bottom. It takes more than one electron at once (negative U), and there the charge 0 lies 1.07 eV higher. (−1/−3) lies 5.25 eV above the valence-band top and 1.32 eV below the conduction-band bottom. It takes more than one electron at once (negative U), and there the charge −2 lies 0.36 eV higher.", "Counting from the valence-band top, the study from r²SCAN's energies, in the same gap, has (+1/−1) at 4.83 eV; (−1/−3) at 5.21 eV.", "At a charge of +1, it has 4 O at 1.50 to 1.56 Å, where Si had 4 O at 1.58 to 1.65 Å. At a charge of −1, it has 3 O at 1.65 to 1.67 Å, where Si had 4 O at 1.58 to 1.65 Å (of which 1 O is now 2.27 Å away), and one O atom has moved 1.2 Å off its site. At a charge of −3, it has 2 O at 1.66 to 1.71 Å, where Si had 4 O at 1.58 to 1.65 Å (of which 2 O are now 2.69 to 2.79 Å away), and lies 1.2 Å off the site, and one O atom has moved 1.3 Å off its site.", "HSE06 often makes so wide a gap too narrow, by a few tenths of an eV or, in the widest, by over 2 eV, so levels may lie further from one edge or both than is given, and one just inside the true gap may be missed."], "on_the_method": {"known_error": "Twenty donors' levels were 0.13 eV from measured ones on average, but the eight deeper than 0.1 eV were 0.3 off and the worst 1.2."}}, "run_times": {"this_property": ["Our DFT code, r²SCAN single point (19 atoms, 64 k-points): 16 s on 4 vCPUs (AMD EPYC).", "Our DFT code, HSE06 single point with band energies (19 atoms, 24 k-points, bands at 1 k-point): 52 s on 16 vCPUs (AMD EPYC).", "Our DFT code, r²SCAN single point with band energies (19 atoms, 98 k-points, bands at 4 k-points): 20 s on 4 vCPUs (AMD EPYC).", "Our DFT code, r²SCAN DFPT Γ-point phonons, permittivity and Born charges with their ground state (19 atoms, 64 k-points, further k-points of its own for the field's response): 36 s on 16 vCPUs (AMD EPYC).", "pydefect, finite-size charge corrections, 31 runs: 2 to 6 s each on 4 vCPUs, summing to 92 s.", "Its runs, timed or not, include those on the perfect crystal, and the semilocal search for the defect's structures."]}}